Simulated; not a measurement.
{"formula": "Ag2ScInO4", "space_group": "P-3m1", "property": "point defect", "of": {"defect": "O vacancy", "site": ["O", "2d", "1/3", "2/3", 0.0805]}, "method": {"name": "DD-RSH-CAM supercell at one k-point, with the atoms held where r²SCAN left them after a search in PBEsol, and corrected for its size", "program": "VASP 6.6.1, with our DFT code for the band gap and the permittivities, and pydefect 0.10.1 for the correction", "known_error": "Seven anion vacancies' levels were 0.2 eV from measured ones on average."}, "notes": ["In our tests on nine oxides of Zn, Cd or main-group metals, DD-RSH-CAM's gap was always wider than the measured one, by 0.7 eV on average. So this gap may be too wide, and levels may lie nearer one edge or both than is given.", "The remaining notes are on the crystal's structure and ground state.", "r²SCAN puts Cu's and Ag's filled d levels too high, so such a compound's gap is typically 0.8 to 1.5 eV too narrow, and can close."], "caution": "Some of these results are doubtful; see the notes after them.", "structure": {"cell": {"a": 3.243, "c": 12.524}, "sites": [["Ag", "2d", "1/3", "2/3", 0.246], ["Sc", "1a", 0, 0, 0], ["In", "1b", 0, 0, 0.5], ["O", "2d", "1/3", "2/3", 0.0805], ["O", "2d", "1/3", "2/3", 0.4126]], "relaxed_in": "r²SCAN", "starting_structure": "a calculated one from the Open Quantum Materials Database"}, "values": {"host_band_gap_eV": 2.92, "stable_charges": [2, 1, 0], "further_charges_may_be_stable": true, "transition_levels": [{"charges": "+2/+1", "above_valence_band_eV": 1.32, "below_conduction_band_eV": 1.59}, {"charges": "+1/0", "above_valence_band_eV": 2.12, "below_conduction_band_eV": 0.8}]}, "ground_state": {"method": "r²SCAN", "program": "our DFT code", "energy_above_hull_meV_per_atom": 3, "magnetic_order": "none"}, "notes_on_the_results": {"notes": ["Charges from +2 to 0 were calculated, in a supercell of 72 atoms whose images lie 9.7 Å apart. There, at one mean-value k-point, away from Γ, VASP relaxed seven defect structures with PBEsol, and then, with r²SCAN, the best at each charge that the defect held. A relaxation stops, often at its first step in the second functional, once it is predicted to gain under 4 meV more in the first or 8 meV in the second, and that gain is counted. One that runs out of steps may have up to 50 meV left. The size correction (after Kumagai and Oba) uses a static permittivity of 7.9 to 11.8 by axis. Of two sites it is on the one that is lowest at a charge of +2, by 0.29 eV in PBEsol. Its other charges were started only there, and on another site its levels may differ.", "VASP then ran DD-RSH-CAM on three of the defect's structures and on the perfect cell, with the atoms held. Those are the states that were stable in r²SCAN or might become so, and the hybrid hasn't tested any other charge. The valence-band top is the perfect cell's highest level, moved by r²SCAN's step from its k-point to the true top, and the gap of 2.9 eV is DD-RSH-CAM's by our DFT code. DD-RSH-CAM's share of exact exchange falls from 100% at short range to 19% at long range, which is the inverse of the crystal's electronic permittivity, and is half way between at 0.3 Å.", "As the Fermi level rises through the gap, the defect's charge goes from +2 to +1, then 0. (+2/+1) lies 1.32 eV above the valence-band top and 1.59 eV below the conduction-band bottom. (+1/0) lies 2.12 eV above the valence-band top and 0.80 eV below the conduction-band bottom. No negative state was found to be stable in the gap.", "Counting from the valence-band top, the study from r²SCAN's energies, in HSE06's gap of 2.2 eV, has (+2/+1) at 0.93 eV; (+1/0) at 1.55 eV. That puts (+2/+1) 1.24 eV and (+1/0) 0.62 eV below HSE06's conduction-band bottom.", "At a charge of +2, its nearest Ag (at first 2.07 Å away) moves about 0.05 Å inwards, and its 3 nearest Sc (at first 2.13 Å away) move about 0.25 Å outwards. At a charge of +1, with one unpaired electron and 33% of the atoms' spin on one Ag, its nearest Ag (at first 2.07 Å away) moves about 0.2 Å inwards, and its 3 nearest Sc (at first 2.13 Å away) move about 0.15 Å outwards. At a charge of 0, its nearest Ag (at first 2.07 Å away) moves about 0.4 Å inwards, and its 3 nearest Sc (at first 2.13 Å away) move about 0.05 Å outwards.", "No run was made at a negative charge, since the search stops where PBEsol shows no level of the defect's own for more electrons, so such a state isn't ruled out."]}, "run_times": {"this_property": ["Our DFT code, r²SCAN DFPT permittivity and Born charges with their ground state (8 atoms, 225 k-points, further k-points of its own for the field's response): 12 s on 16 vCPUs (AMD EPYC).", "Our DFT code, RPA@r²SCAN dielectric matrix at one q-point with its ground state (8 atoms, 9 k-points, 1,024 empty bands, 150 eV screening cutoff): 6 s on 16 vCPUs (AMD EPYC).", "Our DFT code, DD-RSH-CAM single point (8 atoms, 225 k-points): 98 s on 16 vCPUs (Intel Xeon).", "Our DFT code, DD-RSH-CAM's screened stand-in single point with band energies (8 atoms, 225 k-points, bands at 2 k-points): 94 s on 16 vCPUs (Intel Xeon).", "Our DFT code, r²SCAN single point (8 atoms, 98 k-points): 7 s on 4 vCPUs (Intel Xeon).", "Our DFT code, HSE06 single point with band energies (8 atoms, 225 k-points, bands at 2 k-points): 63 s on 16 vCPUs (AMD EPYC).", "Our DFT code, r²SCAN single point with band energies (8 atoms, 225 k-points, bands at 4 k-points): 7 s on 4 vCPUs (Intel Xeon).", "Our DFT code, r²SCAN DFPT Γ-point phonons, permittivity and Born charges with their ground state (8 atoms, 225 k-points, further k-points of its own for the field's response): 25 s on 16 vCPUs (AMD EPYC).", "pydefect, finite-size charge corrections, 9 runs: 2 to 4 s each on 4 vCPUs, summing to 27 s.", "Its runs, timed or not, include those on the perfect crystal, and the semilocal search for the defect's structures."]}}